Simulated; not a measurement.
{"formula": "BaSr5In6", "space_group": "Cmmm", "property": "electric field gradients and quadrupole couplings", "method": {"name": "r²SCAN", "program": "dft", "known_error": "In our tests on 74 crystals, 83 quadrupole couplings of various elements lay typically 10% from the measured ones, and within 25% four times in five, though small ones can be far off."}, "notes": ["Spin–orbit coupling is left out, which can move the gradients at and beside In. In our tests it moved some heavy elements' by next to nothing, and Bi's in Bi₂Se₃ by over half."], "caution": "Some of these results are doubtful; see the notes after them.", "values": {"sites": null}, "structure": {"cell": {"a": 5.797, "b": 17.417, "c": 8.145}, "sites": [["Ba", "2a", 0, 0, 0], ["Sr", "2d", 0, 0, 0.5], ["Sr", "4i", 0, 0.3329, 0], ["Sr", "4j", 0, 0.3356, 0.5], ["In", "4l", 0, 0.5, 0.2655], ["In", "8n", 0, 0.1703, 0.2628]], "relaxed_in": "r²SCAN", "starting_structure": "a calculated one from the Alexandria database"}, "ground_state": {"method": "r²SCAN", "program": "dft", "energy_above_hull_meV_per_atom": 31, "magnetic_order": "none"}, "notes_on_the_results": {"notes": ["The gradients are for atoms at rest. Vzz is the tensor's principal value of largest size, in 10²¹ V/m², and η its asymmetry. C_Q is the size of eQVzz/h, for ¹¹⁵In, which has spin 9/2 and Q = +772 mb (Stone, IAEA, INDC(NDS)-0833, 2021). A site's number counts its element's sites in the structure's order. None is given as a value, since a gradient at In didn't settle.", "The gradient at In1 didn't settle, since its Vzz of about +0.35 changes by 0.23 on a coarser mesh of k-points.", "The gradient at In2 didn't settle, since its Vzz of about −0.58 changes by 0.18 on a coarser mesh of k-points.", "Vzz at other sites: Ba −1.52, Sr1 +1.56 (with η = 0.94, so of unsure sign), Sr2 −1.14, Sr3 +1.08.", "At another element's site that isn't called unsure, a coarser mesh of k-points may change the gradient by up to a quarter, or by 0.04 × 10²¹ V/m² where it is small."]}, "run_times": {"this_property": ["r²SCAN single point with electric field gradients, 2 runs (12 atoms): 11 s (216 k-points) and 19 s (480 k-points) on 16 vCPUs (AMD EPYC)."]}}